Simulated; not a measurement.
{"step": "MoF5* + H* → MoF4* + HF*", "face": "β-Mo₂N(001)", "about": "Part of a network of reactions for the thermal atomic layer deposition of Mo2N on itself. The slab was cut from the crystal at rev-vdW-DF2's lattice (a = 4.244, c = 7.987 Å), and is 10.3 Å thick, with its lowest 67% of atoms held and Mo and N outermost. In rev-vdW-DF2 it had the lowest surface energy of 12 endings with the film's own formula, of 8 low-index faces that aren't polar, each in its smallest cell. In rev-vdW-DF2's tests of this slab with Cl, CO and an adatom, a finer k-mesh than the energies' moved an energy of adsorption by up to 0.03 eV (1.3%), a wider cell (where the site was the same) by 0.01 eV (0.4%), and more held layers by 0.01 eV (0.6%), where the percentages are of those energies' mean size. In rev-vdW-DF2 3.5% of the bulk crystal's phonon modes are imaginary, down to 125i cm⁻¹, so it may distort, though this slab didn't. By that functional's static energies this ending would take up more N wherever the film is stable, so a lone fragment here binds to a face that would probably be partly covered. Vibrations are taken on a rigid slab, so by the reduced mass the stretch of a bond to one of its N, other than H's, can be a quarter or more too low. The film is taken to be this form of the crystal, though it may grow in another, or be amorphous.", "method": "Plane-wave PAW DFT in our DFT code. rev-vdW-DF2 made the structures and vibrations, from starts that learned potentials proposed, and r²SCAN+rVV10, optB88-vdW and RPBE are single points on those structures. optB88-vdW is close kin to rev-vdW-DF2, so their agreement shows little, and RPBE has no dispersion, so it binds large fragments too weakly. A star marks what is adsorbed. Each fragment is alone in its cell on a clean face, where a film that grows is crowded and rough. Energies are electronic, with no zero-point energy unless they say so. The slab is Mo72N36, with its lowest 72 atoms held, in a cell of 1.08 nm² by 27.5 Å, with a dipole correction. Its k-mesh is 2×2 shifted for structures and 3×3 shifted for energies, which are extrapolated from a Gaussian smearing of 0.2 eV. Each energy had a search for lower electronic states. rev-vdW-DF2's also tested for a magnet, and the other methods have spin only where it found one. Wavenumbers are with the slab held still, so by the reduced mass the stretch of a bond to one of its atoms is too low, by up to about half where that atom is much the lighter. Reactants and products are each at their lowest found, and apart, from runs that aren't among those timed here. For a metal complex that any cycle doses, a whole silane, H2, O2, O3 and N2O, that is only among the forms in which it lands from the gas. Atoms count as bonded within 1.22 times the sum of their covalent radii plus 0.1 Å, and hollows of different stacking aren't told apart.", "search": "The learned potential PET-MAD began 36 scans and 80 guesses with the bonds half made, and refined the lowest. Another learned potential climbed from 32 copies of the lowest tops. DFT tried 2 of the lowest paths, and a lower one may exist. Moves between sites and conformers are taken to be faster than the step. One calculator jumped between all these structures, which is the likely cause of any warning on its trajectory's energy.", "known_errors": ["Against 15 barriers of small molecules on Ru, Rh, Ir and NiAl, derived from measurements (three are those of functionals that match molecular beams, one of them RPBE), the mean absolute error was 0.41 eV (46% of the mean size) in rev-vdW-DF2, 0.50 (55%) in r²SCAN+rVV10, 0.35 (39%) in optB88-vdW and 0.16 (18%) in RPBE. On average rev-vdW-DF2 put the 7 from the gas 0.56 eV (77%) too low, the 5 splittings on the surface 0.29 eV (31%) too low and the 3 recombinations 0.28 eV (22%) too high. In rev-vdW-DF2, 29 differences between them of over 0.2 eV (0.87 on average) were 58% off, and 86% had the right sign. So rev-vdW-DF2 missed our pass mark (0.2 eV and 25%, with differences under 50% off and 85% right in sign). RPBE met it. Trends between faces are barely tested. No measured case had a halogen, a precursor or a large ligand, or was on Mo or a silicide.", "In all 26 whole reactions that were checked against tabulated enthalpies (of metal halides, carbonyls and RuO₄), all four methods put the way from the gaseous precursor to the film too far uphill, by a mean 1.6 to 1.9 eV a molecule (47% to 57% of the mean size). Their spread doesn't show this error, and how it's shared among the steps is unknown.", "A random 162 steps were searched again on PET-MAD alone, about three times as hard and from another seed. In rev-vdW-DF2 its top was over 0.1 eV lower (about 14% of a typical barrier) in 24, and that much higher in 11. Only 10 of the lower ones were converged saddles that lead to the products, and those were at most 0.5 eV lower.", "As a test of the program alone, VASP made r²SCAN+rVV10 single points on the same structures for 1099 steps of smaller fragments without spin. Its barriers differed from our DFT code's by a mean 0.004 eV (0.6% of their mean size), and by at most 0.03."], "outcome": "On the lowest proposed path DFT couldn't converge this step's saddle, so the barrier is only an estimate, which may be too high or too low. The top is no stationary point: DFT relaxed it with its reacting coordinates held where PET-MAD's path was highest, and with springs on any other bond within the adsorbate that was about to part. ", "reaction_energy_eV": {"rev-vdW-DF2": 1.09, "r²SCAN+rVV10": 1.2, "optB88-vdW": 1.09, "RPBE": 1.07, "range": "0.13 eV, 12% of their mean size (0.11 eV without RPBE)", "signs": "agree"}, "in_rev-vdW-DF2": {"apart": {"MoF5*": "Mo to 4 Mo; F to 1 Mo (×4)", "H*": "H to 4 Mo", "MoF4*": "Mo to 4 Mo; F to 1 Mo (×4)", "HF*": "F to 1 Mo"}, "at_the_top": {"bonds_to_the_slab_Å": {"Mo1–Mo(s)": [2.54, 2.83, 2.86, 3.14], "F2–Mo(s)": [2.11], "F4–Mo(s)": [2.09], "F5–Mo(s)": [2.11], "F6–Mo(s)": [2.33]}, "own_bonds_Å": {"Mo1–F2": 2.03, "Mo1–F3": 1.89, "Mo1–F4": 2.09, "Mo1–F5": 2.04, "F6–H7": 1.05}, "bader_charge_e": -1.36, "bader_charges_e": {"Mo1": 1.51, "F2": -0.67, "F3": -0.61, "F4": -0.68, "F5": -0.67, "F6": -0.72, "H7": 0.48}, "work_function_eV": {"clean": 4.15, "with_it": 5.02}, "d_band_centre_of_the_bonded_atoms_when_clean_eV": -0.31, "moment_of_the_cell_μB": 0.63, "largest_move_of_a_slab_atom_Å": 0.2, "wavenumbers_cm-1": "66 70 80 96 129 142 165 191 198 211 214 325 327 337 386 455 479 547 613 740 1913", "structure_Å": "Mo1 0.00 0.00 1.72; F2 -1.57 1.28 1.89; F3 0.92 0.95 3.06; F4 -1.47 -1.48 1.76; F5 1.28 -1.57 1.89; F6 3.60 2.13 1.80; H7 2.84 2.57 1.23; Mo(s) 1.16 1.15 -0.23; Mo(s) -1.70 -1.70 -0.31; Mo(s) 1.22 -1.71 -0.22; Mo(s) -1.68 1.21 -0.22; Mo(s) 4.31 1.32 -0.26"}}, "notes": ["Another path has a saddle in rev-vdW-DF2, at +0.68 eV from this top."], "doubts": ["Some of these results are doubtful; see the notes after them."], "notes_on_the_results": {"doubts": ["MoF5* has a moment in r²SCAN+rVV10 that differs from rev-vdW-DF2's by over 2 μB, so that energy may include the slab's own magnetism.", "MoF4* has a moment in r²SCAN+rVV10 that differs from rev-vdW-DF2's by over 2 μB, so that energy may include the slab's own magnetism.", "The top has a moment in r²SCAN+rVV10 that differs from rev-vdW-DF2's by over 2 μB, so that energy may include the slab's own magnetism.", "The minimum just after the top lies 0.26 eV below the products apart, so the way back from there is that much higher."]}, "run_times": ["a search for a fragment's poses with the learned potential PET-MAD (114 atoms): 1,145 s on 16 vCPUs (Intel Xeon).", "a search for a step's saddles with the learned potential PET-MAD (115 atoms): 3,604 s on 16 vCPUs (AMD EPYC).", "rev-vdW-DF2 search for a saddle and its ends in our DFT code, with the learned potential PET-MAD choosing the steps, 2 runs (115 atoms): 1,473 to 11,359 s each on 16 vCPUs (AMD EPYC).", "rev-vdW-DF2 relaxation of a slab in our DFT code (108 atoms): 56 s on 16 vCPUs (AMD EPYC).", "rev-vdW-DF2 single point on a slab in our DFT code, with a search for lower electronic states, 2 runs (108 atoms): 31 to 1,487 s each on 16 vCPUs (AMD EPYC, Intel Xeon).", "r²SCAN+rVV10 single point on a slab in our DFT code, with a search for lower electronic states (108 atoms): 227 s on 16 vCPUs (AMD EPYC).", "optB88-vdW single point on a slab in our DFT code, with a search for lower electronic states (108 atoms): 95 s on 16 vCPUs (Intel Xeon).", "RPBE single point on a slab in our DFT code, with a search for lower electronic states (108 atoms): 122 s on 16 vCPUs (Intel Xeon).", "searches for saddles and their ends with a learned potential, and not DFT (115 atoms): 42 s on one shared H100.", "rev-vdW-DF2 single point on a slab in our DFT code, with a search for lower electronic states (115 atoms): 575 s on 32 vCPUs (Intel Xeon).", "r²SCAN+rVV10 single point on a slab in our DFT code, with a search for lower electronic states (115 atoms): 6,082 s on 32 vCPUs (Intel Xeon).", "optB88-vdW single point on a slab in our DFT code, with a search for lower electronic states (115 atoms): 529 s on 32 vCPUs (Intel Xeon).", "RPBE single point on a slab in our DFT code, with a search for lower electronic states (115 atoms): 236 s on 32 vCPUs (AMD EPYC).", "rev-vdW-DF2 force constants of an adsorbate by finite differences in our DFT code, 2 runs (115 atoms): 1,283 to 1,366 s each on 16 vCPUs (Intel Xeon)."]}